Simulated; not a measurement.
{"formula": "NaNd2RuO6", "space_group": "P2_1/c", "property": "effective masses", "method": {"name": "r²SCAN without spin–orbit coupling or phonons, as the bare bands' conductivity masses, averaged over each edge's carriers at 300 K", "program": "Our DFT code and BoltzTraP2 26.3.1", "known_error": "We have no test on magnets or on bands as narrow as its electrons' and holes', whose masses depend strongly on the functional, and whose real carriers often hop as small polarons."}, "notes": ["A carrier's mass is the harmonic mean over directions.", "The distance to the next band is the least at one k-point, among the states within 0.1 eV of the edge.", "Real 4f levels, which are left out, can lie within the gap, and then take the place of a band edge.", "The moments are held in their order, which a real crystal may have lost at 300 K. Another order, even of nearly the same energy, can halve or double a heavy mass.", "Coordinates of k are in the reciprocal axes of the conventional cell.", "The remaining notes are on the crystal's structure and ground state.", "Nd is calculated as trivalent, with its 4f electrons held in the core, so their moment and levels are left out. Its PAW file is pslibrary's, regenerated with an added f projector that was set by agreement with VASP.", "r²SCAN can choose the wrong magnetic order, or give one to a crystal that really has none."], "caution": "Some of these results are doubtful; see the notes after them.", "values": {"electron_mass_mₑ": 4.4, "electron_masses_by_direction_mₑ": {"along b": 2.0, "at 16° from a": 8.7, "at 16° from the normal to the ab plane": 16}, "electron_density_of_states_mass_mₑ": 4.7, "effective_density_of_conduction_states_at_300_K_per_cm3": 2.5e+20, "conduction_bottom_at": "zone-boundary point k = (0, 0, 0.5)", "distance_to_the_next_conduction_band_of_its_spin_eV": 0.08, "hole_mass_mₑ": 5.5, "hole_masses_by_direction_mₑ": {"along b": 3.1, "at 14° from a": 6.5, "at 14° from the normal to the ab plane": 15}, "hole_density_of_states_mass_mₑ": 5.5, "effective_density_of_valence_states_at_300_K_per_cm3": 3.2e+20, "valence_top_at": "zone-boundary point k = (0.5, 0.5, 0)", "distance_to_the_next_valence_band_of_its_spin_eV": 0.04}, "structure": {"cell": {"a": 5.501, "b": 5.923, "c": 9.564, "beta": 124.15}, "sites": [["Na", "2a", 0, 0, 0], ["Nd", "4e", 0.2266, 0.0725, 0.7472], ["Ru", "2d", 0.5, 0, 0.5], ["O", "4e", 0.1579, 0.1733, 0.4493], ["O", "4e", 0.2689, 0.7193, 0.4342], ["O", "4e", 0.3844, 0.0463, 0.2686]], "relaxed_in": "r²SCAN", "starting_structure": "a measured one from the Crystallography Open Database"}, "ground_state": {"method": "r²SCAN", "program": "our DFT code", "energy_above_hull_meV_per_atom": 0, "magnetic_order_without_4f_moments": "antiferromagnetic"}, "notes_on_the_results": {"notes": ["The gap of these bands, 1.48 eV, is well under HSE06's, 2.77, so their edges may be other states than the real ones, or have other shapes.", "The remaining notes are on the crystal's structure and ground state.", "Without a U, the gap in r²SCAN of a compound with moments on an open d shell can be several times too narrow.", "The ground state leaves out spin–orbit coupling, which is strong on Ru, and can change or remove the moments, and with them the order and any gap."]}, "run_times": {"this_property": ["Our DFT code, r²SCAN single point with band energies, 5 runs (20 atoms, 150 k-points, spin-polarised): from 29 s (bands at 101 k-points) to 44 s (bands at 302 k-points) on 16 vCPUs (AMD EPYC), summing to 3.4 min.", "BoltzTraP2, band interpolation and Boltzmann transport (20 atoms, 12 bands, 631 irreducible k-points): 12 s on 4 vCPUs (AMD EPYC).", "Together these used 54 vCPU-minutes."]}}